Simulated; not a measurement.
{"formula": "GeAsTe2", "space_group": "Pmmm", "property": "relaxed structure and formation energy", "method": {"name": "r²SCAN+rVV10", "program": "dft", "known_error": "On compounds with a large volume per atom in our tests, it missed measured formation enthalpies by 0.06 eV per atom and volumes by 1.7% on average. Its competing phases and elements may have used any of our builds. Put on one zero, their energies agreed within 0.13 meV per atom in nine of ten, but about one magnetic run in fifty ended in another state."}, "notes": ["A learned potential took the relaxation's first steps, and DFT finished it. No distortion of lower symmetry was looked for, except any that an order of spins or orbitals brings, so the crystal may be unstable against one.", "The values with spin–orbit coupling rest on a further run, with no atom moved. All the others leave it out.", "The hull is built from a list of measured and predicted phases of these elements, in the same method. Most of those were relaxed by a learned potential and then loosely by DFT, which in a few left the potential's cell as it was.", "The states at the Fermi level are averaged over about 0.1 eV.", "A label such as Te1 counts that element's sites, in the structure's order.", "The formation energy is relative to diamond Ge, grey As and trigonal Te.", "Our list of phases has no other structure of this formula, so none was compared."], "values": {"formation_energy_eV_per_atom": 0.07, "energy_above_hull_meV_per_atom": 109, "cohesive_energy_eV_per_atom": 2.96, "band_gap_eV": 0.0, "states_at_fermi_level_per_eV_per_atom": 0.48, "unenhanced_sommerfeld_coefficient_mJ_per_K2_per_mol_of_atoms": 1.12, "density_g_per_cm3": 6.53, "volume_Å3_per_atom": 25.6, "magnetic_order": "none", "formation_energy_with_spin_orbit_eV_per_atom": 0.076, "band_gap_with_spin_orbit_eV": 0.0, "states_at_fermi_level_with_spin_orbit_per_eV_per_atom": 0.49, "dimensions_of_bonding": 3, "is_polar": false, "nearest_neighbours_Å": {"As–Te": 2.94, "Ge–Te": 2.94}, "neighbours": {"Ge": "6 Te (4 at 2.94 and 2 at 2.96 Å) [GeTe₆ octahedron]", "As": "6 Te (4 at 2.94 and 2 at 2.96 Å)", "Te1": "4 As at 2.94 Å and 2 Ge at 2.96 Å", "Te2": "4 Ge at 2.94 Å and 2 As at 2.96 Å"}, "lowest_mixture_of_other_formulas": [{"formula": "GeAs2", "space_group": "Pbam", "share_of_atoms": 0.375, "formation_energy_eV_per_atom": -0.059, "structure_is_from": "the Materials Project"}, {"formula": "Te", "share_of_atoms": 0.375}, {"formula": "GeTe", "space_group": "R-3m", "share_of_atoms": 0.25, "formation_energy_eV_per_atom": -0.069, "structure_is_from": "Alexandria"}], "energy_above_that_mixture_meV_per_atom": 109}, "structure": {"cell": {"a": 4.137, "b": 4.186, "c": 5.913}, "sites": [["Ge", "1a", 0, 0, 0], ["As", "1h", 0.5, 0.5, 0.5], ["Te", "1c", 0, 0, 0.5], ["Te", "1f", 0.5, 0.5, 0]], "relaxed_in": "r²SCAN+rVV10", "before_relaxation": {"source": "a calculated one from the Alexandria database", "space_group": "Pmm2", "cell": {"a": 4.152, "b": 6.086, "c": 4.202}, "sites": [["Ge", "1a", 0, 0, 0], ["As", "1d", 0.5, 0.5, 0.4791], ["Te", "1b", 0, 0.5, 0.9796], ["Te", "1c", 0.5, 0, 0.4736]]}}, "notes_on_the_results": {"notes": ["The crystal's structure is within 0.1 Å of space group P4/mmm.", "The crystal's relaxation began in space group Pmm2 with 4 atoms in the primitive cell, and ended within 0.03 Å of the higher symmetry of space group Pmmm.", "Through its 4 As, Te1 shares edges with 4 Te, and corners with 12 Te (Te–As–Te 90 to 180°). Through its 2 As, Te2 shares corners with 10 Te (Te–As–Te 90 to 180°). That count leaves out Ge.", "No lower state came from starting with parallel or opposed spins."]}, "run_times": {"relaxation_and_ground_state": ["The learned potential PET-MAD, first guess at the structure, which DFT may not use (4 atoms): 10 s on 4 vCPUs (AMD EPYC).", "r²SCAN+rVV10 single point, 10 runs: from 9 s (4 atoms, 96 k-points, spin-polarised) to 18 s (8 atoms, 168 k-points, spin-polarised, light settings) on 4 vCPUs (AMD EPYC), summing to 2.1 min.", "r²SCAN+rVV10 relaxation (4 atoms, 350 k-points, 11 steps): 37 s on 4 vCPUs (AMD EPYC).", "r²SCAN+rVV10 relaxation (4 atoms, 2,106 k-points, 7 steps): 24 s on 16 vCPUs (AMD EPYC).", "r²SCAN+rVV10 single point with band energies (4 atoms, 420 k-points, bands at 354 k-points): 16 s on 16 vCPUs (AMD EPYC).", "r²SCAN+rVV10 single point with density of states (4 atoms, 1,372 k-points): 12 s on 16 vCPUs (AMD EPYC).", "r²SCAN+rVV10+SOC single point with density of states (4 atoms, 1,372 k-points): 32 s on 16 vCPUs (AMD EPYC).", "Together these used 34 vCPU-minutes."]}}